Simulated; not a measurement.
{"material": "amorphous Al₅₆Hf₄₄ oxynitride with 45% N", "family": "amorphous high-κ oxides", "design": {"base": "Hf", "second": "Al", "second_percent": 56, "third": null, "third_percent": 0, "fourth": null, "fourth_percent": 0, "nitrogen": 45}, "nominal_atomic_percent": {"Al": 23.29, "Hf": 18.3, "N": 26.28, "O": 32.12}, "method": "One cell of this glass, which learned potentials quenched from the melt and DFT then relaxed. One cell's values scatter about the glass's. Springs kept the hot anions from pairing. So fast a quench leaves more disorder than a real glass has, and the composition may really crystallise or unmix. VASP then calculated the cells in r²SCAN+rVV10 at one k-point, without spin. A learned potential proposes how the ions follow a strain or a field, and directions in which it slides are pinned. That can leave one cell's modulus a fifth too high. The moduli are Voigt's averages, an upper bound. Neighbours are counted within 1.32 times the cation's usual distance to its three nearest anions, and their means are over the cations. The mean bond length averages each kind of bond's median. The formation energy is from the elements' crystals and molecules, with no correction. The electrons' responses are plain r²SCAN's. The spectrum is of independent electrons on a finer mesh, with the empty bands raised by HSE06's shift. Tauc's line is fitted where α is 30,000 to 200,000 per cm, and no gap is given where it ends well below the cells' lowest transitions. The index is at 633 nm, from ε∞ in a finite field, with that spectrum's dispersion.", "check_against_measurements": {"summary": "Against measurements on dense films and bulk glasses of oxides and oxynitrides, this method's mean error, and its root-mean-square error in a change, were: density 1% low and 5% (45 cases); Young's modulus 18% low and 21% (29 cases); index 1% high and 3% (34 cases); dielectric constant κ 3% low and 37% (76 cases); Tauc gap 13% low and 23% (31 cases, and 1 with no value). Over amorphous materials of all sorts, they were 1% high and 2% for 50 bond lengths, and 1% high and 13% for 53 coordination numbers. No formation energy or thermal conductivity was compared.", "properties": {"density": {"bar": "met", "least_change_taken_as_resolved": "12%"}, "Young's modulus": {"bar": "missed, with an error in a change of 21% (23% among films), against a bar of 11% and 64% for predicting no change", "least_change_taken_as_resolved": "26%"}, "refractive index": {"bar": "missed, with an error in a change of 4.1% among films, against a bar of 3.5% and 19% for predicting no change", "least_change_taken_as_resolved": "7%"}, "dielectric constant κ": {"bar": "missed, with an error in a change of 37% (45% among films), against a bar of 15% and 90% for predicting no change", "least_change_taken_as_resolved": "57%"}, "Tauc gap": {"bar": "missed, with an error in a change of 23%, against a bar of 9% and 39% for predicting no change", "least_change_taken_as_resolved": "26%"}, "mean bond length": {"bar": "missed, with an error in a change of 2.7% among films, against a bar of 2% and 22% for predicting no change", "least_change_taken_as_resolved": "4%"}, "mean coordination number": {"bar": "missed, with an error in a change of 13% (15% among films), against a bar of 10% and 69% for predicting no change", "least_change_taken_as_resolved": "17%"}}}, "atoms_in_the_cell": {"Al": 24, "Hf": 18, "N": 26, "O": 33}, "density_g_per_cm3": 6.754, "youngs_modulus_gpa": 189.08, "mean_coordination": 4.976, "mean_bond_length_angstrom": 1.99, "formation_energy_ev_per_atom": -2.542, "bulk_modulus_gpa": 156.882, "shear_modulus_gpa": 72.772, "failures": [], "structure_from_the_learned_potential": {"cubic_cell_side_angstrom": 10.54, "positions_angstrom": {"Al": [[4.649, 5.456, 2.074], [7.713, 5.372, 3.013], [2.297, 8.316, 4.759], [8.474, 7.731, 5.306], [10.447, 5.887, 1.67], [6.325, 2.797, 6.4], [7.534, 6.627, 0.5], [2.071, 3.581, 1.677], [8.38, 5.08, 5.851], [0.176, 8.598, 3.149], [3.161, 0.026, 10.238], [0.512, 9.766, 0.062], [6.543, 10.077, 6.926], [4.087, 8.415, 7.58], [6.386, 1.512, 9.105], [6.803, 4.51, 8.755], [0.468, 5.893, 5.28], [7.017, 7.27, 7.924], [9.17, 0.683, 1.108], [9.401, 6.003, 9.315], [6.224, 9.179, 9.947], [10.287, 1.535, 9.196], [1.084, 4.427, 9.249], [4.511, 6.595, 9.729]], "Hf": [[5.472, 7.172, 4.686], [3.717, 5.287, 7.308], [5.25, 1.322, 1.546], [7.651, 9.231, 2.522], [5.051, 0.238, 4.489], [3.945, 3.197, 9.675], [4.521, 8.776, 1.886], [10.509, 3.145, 3.706], [4.077, 3.41, 4.324], [7.899, 3.334, 0.791], [9.044, 9.309, 8.362], [1.968, 7.432, 0.199], [7.703, 2.043, 3.916], [0.051, 0.201, 5.807], [1.113, 7.459, 7.7], [3.411, 0.696, 7.172], [1.178, 3.39, 6.616], [1.849, 0.218, 2.512]], "N": [[7.559, 0.716, 2.106], [6.062, 2.575, 0.064], [0.555, 8.325, 9.418], [4.762, 9.824, 6.415], [8.515, 3.664, 2.838], [6.707, 8.229, 1.013], [7.569, 8.567, 6.665], [2.389, 9.332, 0.897], [9.633, 1.441, 4.484], [1.314, 9.799, 4.235], [9.385, 2.237, 0.164], [3.948, 6.781, 0.979], [8.01, 4.97, 10.071], [3.906, 0.088, 2.829], [2.874, 6.778, 8.77], [10.407, 10.025, 1.844], [5.601, 2.165, 3.52], [8.307, 7.499, 9.31], [5.012, 4.924, 9.078], [7.444, 6.282, 4.573], [2.659, 3.69, 8.052], [6.077, 9.012, 3.711], [7.016, 10.39, 8.701], [4.98, 10.161, 0.346], [5.489, 7.877, 8.831], [10.174, 4.267, 5.401]], "O": [[2.22, 4.002, 0.008], [1.36, 2.152, 2.399], [3.726, 3.912, 2.192], [0.722, 7.409, 1.83], [1.515, 1.32, 6.581], [4.647, 1.695, 8.409], [2.06, 3.344, 4.68], [8.77, 6.356, 1.897], [3.909, 1.646, 5.458], [1.939, 5.624, 6.258], [6.71, 1.06, 5.826], [3.705, 7.918, 3.801], [4.764, 6.937, 6.499], [0.826, 4.641, 2.446], [1.276, 0.669, 9.812], [7.395, 5.546, 7.387], [0.172, 3.095, 8.441], [0.172, 5.631, 8.148], [10.389, 8.922, 6.779], [7.531, 3.541, 5.413], [3.282, 9.807, 8.617], [4.919, 3.927, 6.16], [6.947, 2.87, 8.039], [3.434, 1.689, 0.499], [9.691, 0.685, 7.666], [6.416, 5.394, 1.745], [4.717, 5.45, 3.872], [9.095, 8.64, 3.92], [2.52, 8.383, 6.505], [9.366, 10.289, 10.101], [9.575, 6.596, 6.072], [0.942, 7.238, 4.297], [0.232, 5.61, 10.512]]}}, "structure_relaxed_by_dft": {"cubic_cell_side_angstrom": 10.533, "positions_angstrom": {"Al": [[4.649, 5.457, 2.074], [7.705, 5.378, 3.022], [2.308, 8.291, 4.752], [8.514, 7.737, 5.342], [10.431, 5.893, 1.667], [6.315, 2.79, 6.395], [7.523, 6.63, 0.5], [2.071, 3.577, 1.674], [8.382, 5.074, 5.852], [0.185, 8.582, 3.15], [3.146, 0.036, 10.229], [0.517, 9.74, 0.065], [6.532, 10.073, 6.929], [4.059, 8.404, 7.588], [6.377, 1.52, 9.1], [6.8, 4.503, 8.746], [0.482, 5.867, 5.264], [7.006, 7.267, 7.929], [9.153, 0.689, 1.111], [9.389, 6.002, 9.299], [6.208, 9.182, 9.94], [10.264, 1.498, 9.205], [1.063, 4.402, 9.257], [4.501, 6.596, 9.709]], "Hf": [[5.5, 7.181, 4.708], [3.717, 5.28, 7.286], [5.238, 1.335, 1.541], [7.687, 9.214, 2.517], [5.031, 0.224, 4.494], [3.937, 3.206, 9.659], [4.539, 8.761, 1.884], [10.506, 3.137, 3.697], [4.077, 3.414, 4.317], [7.889, 3.35, 0.806], [9.048, 9.3, 8.358], [1.959, 7.414, 0.182], [7.69, 2.035, 3.925], [0.053, 0.181, 5.782], [1.087, 7.433, 7.667], [3.404, 0.703, 7.173], [1.155, 3.373, 6.632], [1.849, 0.21, 2.499]], "N": [[7.528, 0.712, 2.101], [6.055, 2.59, 0.061], [0.526, 8.31, 9.392], [4.753, 9.81, 6.414], [8.509, 3.669, 2.858], [6.708, 8.239, 1.007], [7.549, 8.556, 6.664], [2.368, 9.318, 0.883], [9.64, 1.427, 4.457], [1.325, 9.771, 4.222], [9.38, 2.256, 0.187], [3.951, 6.786, 0.97], [8.002, 4.974, 10.068], [3.891, 0.088, 2.823], [2.87, 6.796, 8.75], [10.364, 9.993, 1.839], [5.591, 2.17, 3.516], [8.296, 7.493, 9.308], [5.006, 4.929, 9.053], [7.467, 6.299, 4.587], [2.653, 3.673, 8.043], [6.084, 9.022, 3.692], [7.012, 10.389, 8.701], [4.96, 10.156, 0.348], [5.482, 7.879, 8.824], [10.153, 4.257, 5.39]], "O": [[2.221, 4.029, 0.01], [1.375, 2.147, 2.404], [3.725, 3.91, 2.197], [0.716, 7.411, 1.825], [1.514, 1.312, 6.548], [4.646, 1.692, 8.402], [2.055, 3.352, 4.688], [8.759, 6.368, 1.904], [3.926, 1.658, 5.471], [1.932, 5.623, 6.269], [6.708, 1.055, 5.82], [3.733, 7.921, 3.806], [4.763, 6.926, 6.504], [0.812, 4.633, 2.426], [1.284, 0.663, 9.812], [7.4, 5.547, 7.39], [0.167, 3.058, 8.456], [0.172, 5.584, 8.147], [10.349, 8.895, 6.744], [7.52, 3.541, 5.408], [3.274, 9.803, 8.609], [4.919, 3.934, 6.154], [6.939, 2.87, 8.031], [3.422, 1.705, 0.49], [9.696, 0.673, 7.639], [6.417, 5.403, 1.744], [4.752, 5.459, 3.873], [9.108, 8.636, 3.943], [2.512, 8.37, 6.497], [9.39, 10.344, 10.062], [9.605, 6.581, 6.088], [0.955, 7.211, 4.283], [0.223, 5.619, 10.503]]}}, "run_times": ["melt and quench on the learned potential PET-MAD-S 1.6 (with VASP's single points, to correct its pressure), 6 runs (101 atoms): 7,000 to 7,172 s each on 4 vCPUs (AMD EPYC).", "r²SCAN+rVV10 relaxation in VASP, 6 runs (101 atoms): 269 to 416 s each on 16 vCPUs (AMD EPYC, Intel Xeon).", "r²SCAN response to a field in VASP, 4 runs (101 atoms): 732 to 1,768 s each on 16 vCPUs (AMD EPYC, Intel Xeon).", "r²SCAN+rVV10 force constants in VASP, 4 runs (101 atoms): 452 to 774 s each on 16 vCPUs (AMD EPYC, Intel Xeon).", "r²SCAN+rVV10 elastic constants in VASP, 6 runs (101 atoms): 605 to 1,172 s each on 16 vCPUs (AMD EPYC, Intel Xeon).", "HSE06 levels in VASP, 4 runs (101 atoms): 162 to 279 s each on 16 vCPUs (AMD EPYC, Intel Xeon).", "r²SCAN optical spectrum in VASP, 4 runs (101 atoms): 404 to 847 s each on 16 vCPUs (AMD EPYC)."]}